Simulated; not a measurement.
{"formula": "BaZn2Ge2", "space_group": "I4/mmm", "property": "optical response and colour of a metal", "method": {"name": "r²SCAN", "program": "dft", "known_error": "In our tests on 21 metals, its reflectance near 633 nm missed the measured one by 4 percentage points in the median, but by 19 to 28 in copper, TiN and AuAl₂, and in an earlier test by 38 in VN."}, "notes": ["The spectrum is that of independent particles, without local fields or spin–orbit coupling. The free electrons' damping isn't calculated, but taken as 0.1 eV. The transitions between bands are smeared by 0.1 eV, and their lifetimes, which would smooth peaks and dips, are left out.", "A reflectance is a flat surface's at normal incidence, and the colour is that of its mirror reflection in daylight. They and ε are means over polarisations. The film is free-standing and has that mean ε, and the sunlight is AM1.5G. The sphere is far smaller than the wavelength, and a value for a range is a mean over photon energy. The dip is the lowest clear local minimum from 390 to 750 nm, and its place is only rough.", "The lowest plasmon is taken as the first energy at which ε₁ rises through zero with an ε₂ under 2, or under 5 if that zero is sharp. The strongest peak of energy loss can lie far higher. Over 8 eV ε₁ often grazes zero, so the plasmon can be many eV wide, and another zero could have counted. Its energy hasn't been tested against measurement."], "caution": "The crystal's structure or ground state is in some doubt; see the notes after the results.", "values": {"unscreened_plasma_energy_of_free_electrons_eV": 6.21, "least_unscreened_plasma_energy_over_polarisations_eV": 4.07, "polarisation_of_plasmon_and_onset": "across c", "lowest_plasmon_eV": 11.78, "interband_onset_eV": null, "reflectance_percent": {"450 nm": 49, "550 nm": 56, "633 nm": 60, "650 nm": 62}, "permittivity_at_633_nm": {"ε1": -4.1, "ε2": 12}, "dip_in_reflectance": {"wavelength_nm": 420, "reflectance_percent": 48}, "interband_ε2": {"0.5 eV": 44, "0.75 eV": 28, "1 eV": 23, "1.25 eV": 14, "1.5 eV": 12, "2 eV": 11, "3 eV": 12, "5 eV": 6.6}, "plasmonic_quality_−ε1/ε2_at_633_nm": 0.34, "colour_CIELAB": {"L*": 80, "a*": 1, "b*": 7, "C*": 7}, "sunlight_absorbed_by_an_opaque_piece_percent": 36, "daylight_through_a_10_nm_film_percent": 34, "width_of_hyperbolic_range_eV": 0.0, "absorption_of_a_small_sphere_in_water_um2_per_um3": {"400 to 700 nm": 19, "700 to 1350 nm": 4.6}, "mean_interband_ε2_from_800_to_2500_nm": 22}, "structure": {"cell": {"a": 4.521, "c": 10.686}, "sites": [["Ba", "2a", 0, 0, 0], ["Zn", "4e", 0, 0, 0.3791], ["Ge", "4d", 0, 0.5, 0.25]], "relaxed_in": "r²SCAN", "starting_structure": "a calculated one from the Alexandria database"}, "ground_state": {"method": "r²SCAN", "program": "dft", "energy_above_hull_meV_per_atom": 84, "magnetic_order": "none"}, "notes_on_the_results": {"notes": ["The free electrons' plasma energy is 6.21 eV (7.0 across c and 4.1 along c). The plasmon is given for light polarised across c, where the crystal conducts best. With the transitions between bands, the lowest plasmon lies at 11.78 eV, where that polarisation's ε₁ rises through zero and ε₂, with the free electrons' part, is 0.64.", "For light polarised across c, the ε₂ of the transitions between bands is already over 1 at 0.3 eV, the lowest energy that is looked at, so no onset is given. A clear window, in which it stays under 1 just above the plasmon, is looked for only where the plasmon lies under 5 eV.", "At 633 nm, by axis, ε is −11 + 10i across c and 9.1 + 15i along c. Depending on the polarisation, it reflects 69% across c and 43% along c, a contrast of 26 points.", "The absorption of a small sphere of it in water has no strong, clear peak between 0.5 and 5 eV, but rises to 80 μm² per μm³ by 5 eV. The sphere's plasmon needs ε₁ near −3.5 and a small ε₂.", "From 1.08 eV to 3.57 eV, ε₁ is negative for one polarisation and positive for another, and that is the widest of several such stretches. But to count as hyperbolic it has to be larger in size than ε₂ in both, and no such range is 0.05 eV wide. Within that stretch it comes nearest at 1.64 eV, where ε is −19 + 12i across c and 10 + 11i along c.", "The remaining notes are on the crystal's structure and ground state.", "The crystal lies 84 meV per atom above another structure of this formula, one from the Materials Project in space group I4/mmm too but with its atoms arranged differently."]}, "run_times": {"this_property": ["r²SCAN single point with independent-particle optics (5 atoms, 512 k-points, 70 bands, k·p interpolation between the k-points): 45 s on 4 vCPUs (AMD EPYC)."]}}